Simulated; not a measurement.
{"formula": "BaCaAg2P2", "space_group": "P-3m1", "property": "phonon spectrum", "method": {"name": "harmonic phonons by finite displacements in r²SCAN", "program": "The DFT code for the forces and phonopy 4.13 for the interpolation, with our own scripts for the force constants and sums", "known_error": "In our tests of r²SCAN on insulators without moments, the highest optical frequency at Γ, without any longitudinal shift, was typically 1.3% from the measured one (91 crystals) and the entropy at 298 K 1.2% (62), with nine in ten within about 6 and 4%, but one soft polar mode was 30% too low."}, "notes": ["The force constants are from frozen waves at 4 distinct wavevectors, on a superlattice that is at least 8 Å across.", "The LO–TO splitting is from Born charges and ε∞ found by perturbation theory with r²SCAN.", "The optical frequencies at Γ are without the shift of the longitudinal modes.", "On a superlattice under 10 Å across the displacements may be off by 5% or more, since it has few of the long waves on which they rest.", "The sums over the modes are given whether or not the crystal survives to each temperature, and leave out anharmonicity and thermal expansion.", "An instability between the calculated wavevectors could be missed, as could a weak one to a uniform strain.", "The Debye temperature is that of a Debye spectrum with the same mean frequency, and can lie far from the usual one, which rests on the sound waves.", "The dispersion's lines are in the reciprocal axes of the conventional cell, and run from Γ up to the wave that doubles the primitive cell. A point with * is interpolated, which is least sure for the lowest branches, and can make a real mode imaginary. At ζ = 0 the longitudinal modes have their shift for that direction. On a superlattice under 10 Å across, a low mode with * can be off by half or more, as one was in our test of HfVGe."], "caution": "The crystal's structure or ground state is in some doubt; see the notes after the results.", "structure": {"cell": {"a": 4.416, "c": 8.282}, "sites": [["Ba", "1a", 0, 0, 0], ["Ca", "1b", 0, 0, 0.5], ["Ag", "2d", "1/3", "2/3", 0.2839], ["P", "2d", "1/3", "2/3", 0.7288]], "relaxed_in": "r²SCAN", "starting_structure": "a calculated one from the Alexandria database"}, "values": {"has_imaginary_modes": false, "highest_frequency_cm-1": 291, "optical_frequencies_at_gamma_cm-1": [77, 77, 79, 81, 81, 82, 116, 153, 153, 182, 211, 228, 228, 239, 239], "highest_longitudinal_frequency_at_gamma_cm-1": 274, "frequencies_at_zone_boundary_cm-1": {"A": [45, 45, 49, 49, 58, 70, 91, 91, 116, 138, 152, 152, 196, 234, 234, 234, 234, 245], "M": [48, 62, 79, 80, 80, 84, 99, 113, 113, 129, 131, 153, 170, 186, 267, 268, 282, 291], "L": [65, 66, 69, 71, 81, 83, 98, 108, 115, 124, 135, 153, 170, 185, 264, 270, 286, 286]}, "dispersion_cm-1": {"(ζ, 0, 0)": {"ζ = 0": [0, 0, 0, 77, 77, 79, 81, 82, 83, 116, 153, 159, 182, 211, 228, 239, 239, 274], "ζ = 1/8*": [27, 29, 52, 71, 76, 82, 83, 85, 95, 115, 151, 157, 176, 204, 234, 244, 247, 276], "ζ = 1/4*": [49, 51, 64, 75, 83, 88, 93, 97, 104, 112, 149, 151, 172, 190, 248, 254, 263, 283], "ζ = 3/8*": [51, 61, 73, 76, 82, 87, 102, 108, 110, 119, 138, 152, 176, 181, 261, 264, 277, 288], "ζ = 1/2": [48, 62, 79, 80, 80, 84, 99, 113, 113, 129, 131, 153, 170, 186, 267, 268, 282, 291]}, "(ζ, ζ, 0)": {"ζ = 0": [0, 0, 0, 77, 77, 79, 81, 82, 83, 116, 153, 159, 182, 211, 228, 239, 239, 274], "ζ = 1/6*": [54, 59, 60, 80, 81, 91, 99, 100, 104, 111, 145, 155, 171, 185, 254, 257, 268, 284], "ζ = 1/4*": [57, 65, 74, 77, 84, 94, 99, 103, 115, 123, 137, 163, 170, 177, 269, 269, 280, 288], "ζ = 1/3*": [61, 61, 74, 86, 89, 89, 89, 114, 114, 132, 132, 161, 175, 175, 274, 274, 283, 288], "ζ = 1/2": [48, 62, 79, 80, 80, 84, 99, 113, 113, 129, 131, 153, 170, 186, 267, 268, 282, 291]}, "(0, 0, ζ)": {"ζ = 0": [0, 0, 0, 77, 77, 81, 81, 82, 102, 153, 153, 169, 182, 228, 228, 239, 239, 244], "ζ = 1/8*": [12, 12, 19, 72, 72, 81, 84, 84, 103, 153, 153, 163, 186, 228, 228, 238, 238, 245], "ζ = 1/4*": [25, 25, 37, 65, 65, 78, 88, 88, 107, 153, 153, 153, 191, 230, 230, 238, 238, 245], "ζ = 3/8*": [36, 36, 51, 57, 57, 74, 90, 90, 113, 143, 152, 152, 195, 232, 232, 236, 236, 245], "ζ = 1/2": [45, 45, 49, 49, 58, 70, 91, 91, 116, 138, 152, 152, 196, 234, 234, 234, 234, 245]}}, "density_of_states": {"bin_width_cm-1": 20, "percent_of_modes": [0, 1, 7, 15, 17, 13, 6, 6, 9, 3, 1, 1, 5, 10, 6]}, "mean_frequency_cm-1": 143, "mean_frequency_by_element_cm-1": {"Ba": 87, "Ca": 158, "Ag": 95, "P": 212}, "debye_temperature_of_the_mean_frequency_K": 275, "widest_gap_cm-1": 0, "zero_point_energy_meV_per_atom": 26.7, "vibrational_free_energy_meV_per_atom": {"50 K": 26, "100 K": 20, "200 K": -3, "298 K": -37, "600 K": -187, "1000 K": -444}, "vibrational_entropy_J_per_K_mol_atoms": {"50 K": 5.4, "100 K": 15.0, "200 K": 29.1, "298 K": 38.3, "600 K": 55.3, "1000 K": 67.9}, "isochoric_heat_capacity_J_per_K_mol_atoms": {"50 K": 9.9, "100 K": 17.5, "200 K": 22.4, "298 K": 23.7, "600 K": 24.6, "1000 K": 24.8}, "isochoric_specific_heat_at_298_K_J_per_g_K": 0.313, "mean_on_site_force_constant_N_per_m": {"Ba": 67, "Ca": 63, "Ag": 72, "P": 92}, "rms_displacement_along_one_axis_at_298_K_Å": {"Ba": 0.098, "Ca": 0.106, "Ag": 0.109, "P": 0.102}, "rms_displacement_along_one_axis_at_0_K_Å": {"Ba": 0.039, "Ca": 0.054, "Ag": 0.044, "P": 0.056}, "rms_displacement_by_axis_at_298_K_Å": {"Ba": {"c": 0.097, "perpendicular to c": 0.098}, "Ca": {"c": 0.098, "perpendicular to c": 0.11}, "Ag": {"c": 0.124, "perpendicular to c": 0.1}, "P": {"c": 0.129, "perpendicular to c": 0.086}}}, "ground_state": {"method": "r²SCAN", "program": "dft", "energy_above_hull_meV_per_atom": 11, "magnetic_order": "none"}, "notes_on_the_results": {"notes": ["The zone's boundary is listed only where a wave doubles the cell. The softest mode there has 57% of its kinetic energy on Ba and 34% on Ag, and moves the atoms mostly perpendicular to c. Ba moves furthest.", "The spectrum has no gap wider than 6 cm⁻¹.", "The remaining notes are on the crystal's structure and ground state.", "In r²SCAN, a gap as narrow as this crystal's is often half the real one, or less."]}, "run_times": {"this_property": ["r²SCAN single point (6 atoms, 576 k-points): 15 s on 4 vCPUs (AMD EPYC).", "r²SCAN single point, 25 runs: from 14 s (6 atoms, 576 k-points) to 62 s (12 atoms, 288 k-points) on 16 vCPUs, summing to 14 min.", "r²SCAN DFPT permittivity and Born charges with their ground state (6 atoms, 375 k-points, further k-points of its own for the field's response): 30 s on 16 vCPUs (AMD EPYC).", "phonopy, phonon spectrum and thermal properties from given force constants (6 atoms): 2 s on 4 vCPUs (Intel Xeon).", "phonopy, phonon density of states from given force constants (6 atoms): 2 s on 4 vCPUs (Intel Xeon).", "phonopy, phonon dispersion from given force constants (6 atoms): 1 s on 4 vCPUs (Intel Xeon).", "Together these used 3.9 vCPU-hours."]}}